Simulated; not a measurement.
{"formula": "WMoRh2", "space_group": "Pmm2", "property": "plasma frequency and Fermi velocity", "method": {"name": "r²SCAN", "program": "The DFT code and BoltzTraP2 26.3.1", "known_error": "In our tests on 28 metals, its plasma frequencies missed the measured ones by 13% in the median and were mostly too high, most of all in the magnets Fe and FeSn, at 1.7 and 2.6 times the measured."}, "notes": ["BoltzTraP2 interpolated the bands from 1400 irreducible k-points. The sums over the Fermi surface are at 300 K, without spin–orbit coupling. The plasma frequency is Drude's, unscreened. All electrons are taken to have one mean free path λ, which isn't calculated. Correlations that make electrons heavier are left out."], "values": {"plasma_frequency_eV": 6.71, "rms_fermi_velocity_1e5_m_per_s": 5.97, "resistivity_times_mean_free_path_1e-16_ohm_m2": 6.83, "lowest_plasma_frequency_eV": 6.11, "highest_plasma_frequency_eV": 7.49, "resistivity_times_mean_free_path_along_best_axis_1e-16_ohm_m2": 5.46, "resistivity_times_mean_free_path_along_worst_axis_1e-16_ohm_m2": 8.07}, "structure": {"cell": {"a": 2.739, "b": 4.417, "c": 4.809}, "sites": [["W", "1a", 0, 0, 0], ["Mo", "1b", 0, 0.5, 0.3437], ["Rh", "1c", 0.5, 0, 0.4967], ["Rh", "1d", 0.5, 0.5, 0.8449]], "relaxed_in": "r²SCAN", "starting_structure": "a calculated one from the Open Quantum Materials Database"}, "ground_state": {"method": "r²SCAN", "program": "dft", "energy_above_hull_meV_per_atom": 28, "magnetic_order": "none"}, "notes_on_the_results": {"notes": ["The plasma frequency is 7.49 eV along a, 6.44 along c and 6.11 along b, with a root mean square of 6.71. On their own k-mesh, these sums have 0.70 states per eV and atom at the Fermi level.", "The resistivity times λ is 5.46 × 10⁻¹⁶ Ω m² along a, 7.57 along c and 8.07 along b, with a harmonic mean of 6.83."]}, "run_times": {"this_property": ["r²SCAN single point with band energies, 4 runs (4 atoms, 720 k-points): from 17 s (bands at 208 k-points) to 21 s (bands at 549 k-points) on 4 vCPUs (AMD EPYC), summing to 76 s.", "r²SCAN single point with band energies (4 atoms, 720 k-points, bands at 1,400 k-points): 12 s on 16 vCPUs (AMD EPYC).", "BoltzTraP2, band interpolation and Boltzmann transport, 3 runs (4 atoms, 7 bands): from 19 s (208 irreducible k-points) to 29 s (1,400 irreducible k-points) on 4 vCPUs (AMD EPYC), summing to 69 s.", "Together these used 13 vCPU-minutes."]}}